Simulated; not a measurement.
{"formula": "Rb2HgNiF6", "space_group": "Fm-3m", "property": "Bader charges", "method": {"name": "r²SCAN+U (U = 2.4 eV on Ni), with Bader's analysis of the density", "program": "our DFT code", "known_error": "In our tests on over 100 crystals, our DFT code's and VASP's mean charges of an element differed by 0.01 e in the median, and by about 0.3 e at most, in perchlorates, where our DFT code's match a calculation with all the electrons."}, "notes": ["A Bader charge is not an oxidation state: in a salt it's usually smaller, and in an alloy it also counts how the atoms share the space.", "Our own script averages the atoms' charges, and gives any maximum of the density on a bond between two like atoms of a non-metal or metalloid to those atoms.", "The values leave out spin–orbit coupling.", "The remaining notes are on the crystal's structure and ground state.", "In our tests on five chlorides and bromides, the gap in r²SCAN with a U was up to 1.5 eV too narrow. We have tested no fluoride, whose gap may be several eV too narrow.", "r²SCAN+U can choose the wrong magnetic order, or give one to a crystal that really has none."], "structure": {"cell": {"a": 8.587}, "sites": [["Rb", "8c", 0.25, 0.25, 0.25], ["Hg", "4a", 0, 0, 0], ["Ni", "4b", 0.5, 0.5, 0.5], ["F", "24e", 0.2663, 0, 0]], "relaxed_in": "r²SCAN+U (U = 2.4 eV on Ni)", "starting_structure": "a calculated one from the Alexandria database"}, "values": {"mean_charges_e": {"Rb": 0.91, "Hg": 1.32, "Ni": 1.5, "F": -0.77}, "mean_basin_volumes_Å3": {"Rb": 24.0, "Hg": 17.2, "Ni": 8.6, "F": 14.1}}, "ground_state": {"method": "r²SCAN+U", "program": "our DFT code", "energy_above_hull_meV_per_atom": 0, "magnetic_order": "antiferromagnetic"}, "run_times": {"this_property": ["Our DFT code, r²SCAN+U single point with Bader charges (20 atoms, 108 k-points, spin-polarised): 2.2 min on 4 vCPUs (Intel Xeon)."]}}